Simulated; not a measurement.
{"formula": "AgPO3", "space_group": "P2_1/c", "property": "electronic permittivity and Born charges", "method": {"name": "HSE06 perturbation theory, with the ions held, on the structure from r²SCAN", "program": "dft", "known_error": "In our tests of HSE06 on 19 crystals without moments, the electronic permittivity was typically 2% from the measured one, and at worst 35% too low."}, "notes": ["The indices and the reflectance, at normal incidence, hold well below the gap and above the vibrations, and the polarisability is by Clausius and Mossotti's relation. A single permittivity is a mean over directions, and the single index and the reflectance follow from the mean electronic permittivity. The principal indices are listed lowest first, and the birefringence is their spread.", "Tensors have x along a and y in the plane of a and b, and a Born tensor is that of the atom at its site's listed position, with a row for each direction of the field. An element's sites are numbered in the structure's order.", "The structure's stability wasn't tested in HSE06.", "The remaining notes are on the crystal's structure and ground state.", "A crystal with this formula and space group has been made, but this one began from another, predicted structure, and needn't have the same arrangement of atoms.", "r²SCAN puts Cu's and Ag's filled d levels too high, so such a compound's gap is typically 0.8 to 1.5 eV too narrow, and can close."], "caution": "The crystal's structure or ground state is in some doubt; see the notes after the results.", "structure": {"cell": {"a": 5.825, "b": 4.278, "c": 11.272, "beta": 109.72}, "sites": [["Ag", "4e", 0.1685, 0.139, 0.4222], ["P", "4e", 0.3563, 0.6277, 0.6709], ["O", "4e", 0.1174, 0.4928, 0.6679], ["O", "4e", 0.4335, 0.6309, 0.2868], ["O", "4e", 0.3842, 0.7256, 0.0565]], "relaxed_in": "r²SCAN", "starting_structure": "a calculated one from the Alexandria database"}, "values": {"electronic_permittivity": 2.96, "refractive_index": 1.72, "principal_refractive_indices": [1.706, 1.708, 1.749], "birefringence": 0.044, "reflectance_below_the_gap": 0.07, "electronic_polarisability_Å3_per_formula_unit": 6.24, "electronic_permittivity_tensor": [[3.04, 0, 0.05], [0, 2.91, 0], [0.05, 0, 2.94]], "born_charges_e": [{"site": "Ag", "mean": 1.31, "tensor": [[1.36, -0.21, 0.14], [-0.13, 1.29, -0.09], [0.1, -0.23, 1.26]]}, {"site": "P", "mean": 3.61, "tensor": [[3.41, 0.34, 0.32], [-0.25, 3.75, 0.22], [0.29, -0.15, 3.66]]}, {"site": "O1", "mean": -1.53, "tensor": [[-1.93, -0.22, -0.03], [-0.06, -1.34, 0.1], [-0.23, 0.08, -1.34]]}, {"site": "O2", "mean": -1.82, "tensor": [[-1.34, 0.56, -0.44], [0.72, -2.31, 1.03], [-0.44, 0.88, -1.8]]}, {"site": "O3", "mean": -1.56, "tensor": [[-1.5, 0.14, 0.02], [0.21, -1.39, -0.34], [0.29, -0.49, -1.79]]}]}, "ground_state": {"method": "r²SCAN", "program": "dft", "energy_above_hull_meV_per_atom": 14, "magnetic_order": "none"}, "notes_on_the_results": {"notes": ["The remaining notes are on the crystal's structure and ground state.", "The crystal's relaxation moved far from the starting structure.", "The crystal lies 14 meV per atom above another structure of this formula, a measured one (COD 2229539) in space group P2_1/c too but with its atoms arranged differently."]}, "run_times": {"this_property": ["HSE06 single point (20 atoms, 18 k-points): 10 s on 16 vCPUs (AMD EPYC).", "HSE06 DFPT permittivity and Born charges with their ground state (20 atoms, 18 k-points, further k-points of its own for the field's response): 2.1 min on 16 vCPUs (Intel Xeon).", "Together these used 36 vCPU-minutes."]}}